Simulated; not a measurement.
{"fragment": "CO2", "formula": "CO2", "covered_by": "O*, 15 in the cell, or 12.1 a nm²", "face": "tetragonal MoSi₂(112)", "about": "Part of a network of reactions for the thermal atomic layer deposition of MoSi2 on itself. The slab was cut from the crystal at rev-vdW-DF2's lattice (a = 3.215, c = 7.867 Å), and is 8.3 Å thick, with its lowest 57% of atoms held and Si outermost. In rev-vdW-DF2 it had the lowest surface energy of 19 endings of 9 low-index faces that aren't polar, each in its smallest cell, at chemical potentials midway between those of the film's equilibria with its two neighbouring solids. In rev-vdW-DF2's tests of this slab with Cl, CO and an adatom, a finer k-mesh than the energies' moved an energy of adsorption by up to 0.02 eV (1.8%), a wider cell (where the site was the same) by 0.03 eV (2.3%), and more held layers by 0.09 eV (7.4%), where the percentages are of those energies' mean size. Its outer atoms shift off their symmetric places, in patterns that lie within 0.02 eV a cell of one another. The film is taken to be this form of the crystal, though it may grow in another, or be amorphous.", "method": "Plane-wave PAW DFT in our DFT code. rev-vdW-DF2 made the structures and vibrations, from starts that learned potentials proposed, and r²SCAN+rVV10, optB88-vdW and RPBE are single points on those structures. optB88-vdW is close kin to rev-vdW-DF2, so their agreement shows little. RPBE has no dispersion, so it binds large fragments too weakly, to the slab and to each other. A star marks what is adsorbed. Energies are electronic, with no zero-point energy unless they say so. PET-MAD ran with D3 dispersion. The slab is Mo24Si60, with its lowest 48 atoms held, in a cell of 1.24 nm² by 25 Å, with a dipole correction. Its k-mesh is 2×2 shifted for structures and 3×3 for energies, which are extrapolated from a Gaussian smearing of 0.2 eV. Each energy had a search for lower electronic states. rev-vdW-DF2's also tested for a magnet, and the other methods have spin only where it found one. In a bond or a structure the slab's atoms are marked (s) and the layer's (l), and z is from the slab's highest atom under the layer alone. Atoms count as bonded within 1.22 times the sum of their covalent radii plus 0.1 Å, and hollows of different stacking aren't told apart. Wavenumbers are with the slab held still, so by the reduced mass the stretch of a bond to one of its atoms is too low, by up to about half where that atom is much the lighter. The layer is held still too, so the stretch of a heavy atom's bond to one of its light atoms can be several times too low. The layer's copies are spectators, and whatever the equation names is added to them. Every structure has that same count, which stay whole on the slab but are arranged anew, and its energy is taken against the layer alone, as its own search arranged it, which needn't be the lowest way. What is added can squeeze the spectators into the rest of a small cell, which can cost more than on a wide face at this coverage. Only a metal atom that is added, bare or in a complex, may bond to spectators, and not if one of its ligands is their like. Any other bond to one counts as another species, and so as another step. Whether such a layer would form, or last at a process's temperature, isn't tested here.", "the_layer_alone_in_rev-vdW-DF2": {"copies_by_their_bonds": {"O to 2 Si": 9, "O to 1 Mo and 2 Si": 6}, "it_rebuilds_the_face": "It moves atoms of the slab by up to about 1.5 Å."}, "known_errors": ["Against 9 binding energies of H, O and small molecules on Ru, Rh and Ir, derived from measurements, the mean absolute error was 0.33 eV (29% of the mean size) in rev-vdW-DF2, 0.49 (43%) in r²SCAN+rVV10, 0.33 (29%) in optB88-vdW and 0.29 (25%) in RPBE. In rev-vdW-DF2, all of them were too strong. RPBE's error is mostly that of NH₃ and two alkanes, which it binds too weakly or not at all. In rev-vdW-DF2, 7 differences between them of over 0.2 eV (0.61 on average) were 25% off, and 100% had the right sign. So rev-vdW-DF2 missed our pass mark (0.2 eV and 25%, with differences under 50% off and 85% right in sign). Trends between faces are barely tested. No measured case had a halogen, a precursor or a large ligand, or was on Mo or a compound.", "That check is of clean faces. Among spectators only two values were checked, water's binding among O on Ru and CO's barrier to burning among O on Rh (with 0.44 of a layer, against the measured 0.5), and the mean absolute error was 0.18 eV (20% of the mean size) in rev-vdW-DF2, 0.33 (37%) in r²SCAN+rVV10, 0.18 (21%) in optB88-vdW and 0.27 (30%) in RPBE. These are too few for a pass.", "A lower arrangement may exist. A fragment that is no step's reactant has seldom had such a start.", "Of 161 random states and tops on covered faces, a search twice as long from another seed found one lower by over 0.1 eV for 29 (18%), by 1.12 eV at most, and only a higher one for 25. It found one for 1 of the 2 that had none.", "In 14 random cases with no spin in the narrower cells, VASP's r²SCAN+rVV10 gave the saddles' heights over their two ends within 0.008 eV of this program's on average (1.0% of their mean size), and 0.04 eV at worst."], "search": "The learned potential PET-MAD relaxed 68 starts, and then 32 changes to the lowest. One more had DFT's state on the clean face, held while the spectators settled. Some were set aside, as one of the slab's atoms left its site (11 starts); it broke up (4 starts); it bonded to a spectator (1 start). Another learned potential relaxed the lowest again. DFT relaxed 6 of the proposed structures.", "reaction": "CO2(g) → CO2*", "its_energy_eV": {"covered": {"rev-vdW-DF2": -0.39, "r²SCAN+rVV10": -0.9, "optB88-vdW": -0.23, "RPBE": 0.45, "range": "1.35 eV, 274% of their mean size (0.67 eV without RPBE)", "signs": "differ, but only by RPBE's"}, "clean": {"rev-vdW-DF2": -0.85, "r²SCAN+rVV10": -0.92, "optB88-vdW": -0.83, "RPBE": -0.12}}, "rise_from_the_clean_face_eV": {"rev-vdW-DF2": 0.46, "r²SCAN+rVV10": 0.02, "optB88-vdW": 0.6, "RPBE": 0.56, "range": "0.58 eV, 141% of their mean size (0.58 eV without RPBE)", "signs": "too near zero to tell"}, "in_rev-vdW-DF2": {"bonded": "O to 1 Si (×2); C to 1 Mo and 1 Si", "bonded_on_the_clean_face": "O to 1 Si (×2); C to 1 Mo and 1 Si", "bonds_to_the_slab_Å": {"O1–Si(s)": [1.71], "C2–Mo(s)": [2.19], "C2–Si(s)": [2.36], "O3–Si(s)": [1.76]}, "own_bonds_Å": {"O1–C2": 1.36, "C2–O3": 1.34}, "bader_charge_e": -1.66, "bader_charges_e": {"O1": -1.29, "C2": 0.9, "O3": -1.27}, "work_function_eV": {"the_layer_alone": 5.82, "with_it": 5.76}, "to_the_nearest_spectators_Å": ["O1–O(l) 2.49", "O1–O(l) 2.55", "O3–O(l) 2.80"], "structure_Å": "O1 0.00 0.00 1.29; C2 -0.82 -0.63 0.41; O3 -1.61 -1.51 1.04; Si(s) 1.39 0.71 0.59; Mo(s) -1.05 -0.60 -1.78; Si(s) -2.38 -2.23 -0.36; O(l) 2.00 -0.76 0.00; O(l) 0.65 1.89 -0.30; O(l) -4.06 -2.07 -0.19"}, "notes_on_the_results": {"doubts": ["CO2*, with the layer, moves an atom of the slab by about 1.56 Å, so it doesn't simply lie on the face as that was cut."]}, "run_times": ["a search for a fragment's layers with the learned potential PET-MAD (105 atoms): 2,355 s on 16 vCPUs (AMD EPYC).", "anneals by molecular dynamics, and relaxations with a learned potential, and not DFT (99 atoms): 109 s on one shared H100.", "relaxations with a learned potential, and not DFT, 2 runs (99 to 102 atoms): 1 s each on one shared H100.", "rev-vdW-DF2 relaxation of a slab in our DFT code, 11 runs (99 to 102 atoms): 56 to 445 s each on 16 vCPUs (AMD EPYC, Intel Xeon).", "rev-vdW-DF2 single point on a slab in our DFT code, with a search for lower electronic states, 4 runs (99 to 102 atoms): 24 to 407 s each on 16 vCPUs (AMD EPYC, Intel Xeon).", "a search for a fragment's poses with the learned potential PET-MAD (87 atoms): 587 s on 16 vCPUs (AMD EPYC).", "a search for a fragment's poses among spectators with the learned potential PET-MAD (102 atoms): 677 s on 16 vCPUs (AMD EPYC).", "a search for spectators' places around a held fragment with the learned potential PET-MAD (102 atoms): 314 s on 16 vCPUs (AMD EPYC).", "r²SCAN+rVV10 single point on a slab in our DFT code, with a search for lower electronic states, 2 runs (99 to 102 atoms): 122 to 320 s each on 16 vCPUs (AMD EPYC, Intel Xeon).", "optB88-vdW single point on a slab in our DFT code, with a search for lower electronic states, 2 runs (99 to 102 atoms): 39 to 208 s each on 16 vCPUs (AMD EPYC, Intel Xeon).", "RPBE single point on a slab in our DFT code, with a search for lower electronic states, 2 runs (99 to 102 atoms): 28 to 40 s each on 16 vCPUs (AMD EPYC).", "rev-vdW-DF2 force constants of an adsorbate by finite differences in our DFT code (102 atoms): 262 s on 16 vCPUs (AMD EPYC)."]}